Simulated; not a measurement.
{"formula": "SrLa2InN", "space_group": "P4/mmm", "property": "relaxed structure and formation energy", "method": {"name": "r²SCAN+rVV10", "program": "dft"}, "notes": ["A learned potential took the relaxation's first steps, and DFT finished it. No distortion of lower symmetry was looked for, except any that an order of spins or orbitals brings, so the crystal may be unstable against one.", "The hull is built from a list of measured and predicted phases of these elements, in the same method. Most of those were relaxed by a learned potential and then loosely by DFT, which in a few left the potential's cell as it was.", "The states at the Fermi level are averaged over about 0.1 eV.", "Our list of phases has no other structure of this formula, so none was compared."], "structure": {"cell": {"a": 5.116, "c": 5.222}, "sites": [["Sr", "1a", 0, 0, 0], ["La", "2e", 0, 0.5, 0.5], ["In", "1c", 0.5, 0.5, 0], ["N", "1b", 0, 0, 0.5]], "relaxed_in": "r²SCAN+rVV10", "before_relaxation": {"source": "a calculated one from the Alexandria database", "space_group": "P4/mmm", "cell": {"a": 5.131, "c": 5.287}, "sites": [["Sr", "1a", 0, 0, 0], ["La", "2e", 0, 0.5, 0.5], ["In", "1c", 0.5, 0.5, 0], ["N", "1b", 0, 0, 0.5]]}}, "values": {"formation_energy_eV_per_atom": -0.956, "energy_above_hull_meV_per_atom": 23, "cohesive_energy_eV_per_atom": 4.52, "band_gap_eV": 0.0, "states_at_fermi_level_per_eV_per_atom": 0.47, "unenhanced_sommerfeld_coefficient_mJ_per_K2_per_mol_of_atoms": 1.11, "density_g_per_cm3": 6.0, "volume_Å3_per_atom": 27.34, "magnetic_order": "none", "dimensions_of_bonding": 3, "is_polar": false, "nearest_neighbours_Å": {"La–N": 2.56, "Sr–N": 2.61, "Sr–In": 3.62}, "neighbours": {"Sr": "2 N at 2.61 Å (180° apart), 4 In at 3.62 Å and 8 La at 3.66 Å", "La": "2 N at 2.56 Å (180° apart), 4 La at 3.62 Å, 4 Sr at 3.66 Å and 4 In at 3.66 Å", "In": "4 Sr at 3.62 Å and 8 La at 3.66 Å [cuboctahedron]", "N": "4 La at 2.56 Å and 2 Sr at 2.61 Å [NLa₄Sr₂ octahedron]"}, "lowest_mixture_of_other_formulas": [{"formula": "La3InN", "space_group": "Pm-3m", "share_of_atoms": 0.5, "formation_energy_eV_per_atom": -1.064, "structure_is_from": "the Materials Project"}, {"formula": "LaN", "space_group": "I4mm", "share_of_atoms": 0.2, "formation_energy_eV_per_atom": -1.593, "structure_is_from": "our own calculations"}, {"formula": "Sr28In11", "space_group": "Imm2", "share_of_atoms": 0.17, "formation_energy_eV_per_atom": -0.388, "structure_is_from": "the Materials Project"}, {"formula": "Sr3In2", "space_group": "C2/c", "share_of_atoms": 0.13, "formation_energy_eV_per_atom": -0.484, "structure_is_by_analogy": true}], "energy_above_that_mixture_meV_per_atom": 23}, "notes_on_the_results": {"notes": ["The formation energy is relative to fcc Sr (ferromagnetic in r²SCAN+rVV10, unlike the real metal; the moments lower that metal by about 8 meV per Sr atom), double hcp La, fcc In and N₂ molecules.", "The LaN in the mixture lies 10 meV per atom below a measured form, which is in space group Fm-3m (COD 1537959).", "No lower state came from starting with parallel spins."], "on_the_method": {"known_error": "On compounds with a large volume per atom in our tests, it missed measured formation enthalpies by 0.06 eV per atom and volumes by 1.7% on average. Its competing phases and elements may have used any of our builds. Put on one zero, their energies agreed within 0.13 meV per atom in nine of ten, but about one magnetic run in fifty ended in another state."}}, "run_times": {"relaxation_and_ground_state": ["The learned potential PET-MAD, first guess at the structure, which DFT may not use (5 atoms): 9 s on 4 vCPUs (Intel Xeon).", "r²SCAN+rVV10 single point, 5 runs (5 atoms): from 7 s (250 k-points, light settings) to 13 s (250 k-points, spin-polarised, light settings) on 4 vCPUs (AMD EPYC), summing to 54 s.", "r²SCAN+rVV10 relaxation (5 atoms, 288 k-points, 4 steps): 18 s on 4 vCPUs (AMD EPYC).", "r²SCAN+rVV10 single point with band energies (5 atoms, 320 k-points, bands at 168 k-points): 20 s on 4 vCPUs (AMD EPYC).", "Together these used 6.7 vCPU-minutes."]}}